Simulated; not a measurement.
{"formula": "SrCaZnSb2", "space_group": "Cmc2_1", "property": "spin–orbit splittings at the band edges", "method": {"name": "r²SCAN with spin–orbit coupling", "program": "dft", "known_error": "In our tests on 11 semiconductors with no atom heavier than tellurium, r²SCAN's split-off energies were typically 5% under the measured ones (in Carrier and Wei, arXiv:cond-mat/0403409), while its gaps are usually too narrow, and its spin splittings have had only one test against measurement (Sakano et al., arXiv:1205.3005)."}, "notes": ["The bands, and so the gap, were made self-consistent with spin–orbit coupling, with no atom moved.", "Coordinates of k are in the reciprocal axes of the conventional cell.", "The remaining notes are on the crystal's structure and ground state.", "With spin–orbit coupling a gap in r²SCAN+rVV10 is usually too narrow, so it needn't be nearer the real one than the gap without."], "caution": "The crystal's structure or ground state is in some doubt; see the notes after the results.", "structure": {"cell": {"a": 4.585, "b": 17.621, "c": 7.234}, "sites": [["Sr", "4a", 0, 0.202, 0], ["Ca", "4a", 0, 0.0168, 0.282], ["Zn", "4a", 0, 0.41, 0.1233], ["Sb", "4a", 0, 0.1629, 0.5261], ["Sb", "4a", 0, 0.4365, 0.5027]], "relaxed_in": "r²SCAN+rVV10", "starting_structure": "a calculated one from the Open Quantum Materials Database"}, "values": {"r²SCAN_gap_without_the_coupling_eV": 0.42, "r²SCAN_gap_with_the_coupling_eV": 0.27, "valence_top_at": "near k = (0, 0.08, 0)", "conduction_bottom_at": "zone-boundary point k = (0, 1, 0)", "valence_split_off_energy_eV": 0.62, "valence_spin_splitting_meV": 23, "valence_spin_splitting_coefficient_α_eV_Å": 0.44, "conduction_spin_splitting_meV": 0, "conduction_spin_splitting_coefficient_α_eV_Å": 0.2}, "ground_state": {"method": "r²SCAN+rVV10", "program": "dft", "energy_above_hull_meV_per_atom": 0, "magnetic_order": "none"}, "notes_on_the_results": {"notes": ["Without the coupling, the valence edge at Γ has three levels within 236 meV. With it, the second pair of levels there lies 116 meV lower than the first, and the third 703 meV lower. That fits one threefold level which the crystal field has split, with a split-off energy of 623 meV, though the levels' orbitals weren't examined.", "Without the coupling, the conduction edge isn't a threefold level that lies clear of the other bands, so it gets no split-off energy.", "Spins at the valence edge: the band's two branches lie 23 meV apart. The edge lies 0.030 Å⁻¹ from Γ, where time reversal makes them meet, and 9.8 meV higher than the band there. Near Γ they part by 2αk, with a linear coefficient α of 0.44 eV Å along [0 1 0], 0.19 along [1 0 0], and next to nothing at right angles to both. The spins turn the opposite way to k as k goes round the point, in Dresselhaus's pattern. Their component along any one axis makes up at most 63% of their squared length, with each direction of k weighted by its splitting squared. Rashba's pattern makes up 2% of the spins' squared length, with the same weights.", "Spins at the conduction edge: the band's two branches lie within 1 meV of each other. Near the zone-boundary point k = (0, 1, 0) they part by 2αk, with a linear coefficient α of 0.20 eV Å along [1 0 0], 0.06 along [0 1 0], and next to nothing at right angles to both. The spins keep mostly to one axis, along [0 1 0]. Their component along it makes up 93% of their squared length, with each direction of k weighted by its splitting squared. Rashba's pattern makes up 76% of the spins' squared length, with the same weights.", "The remaining notes are on the crystal's structure and ground state.", "In r²SCAN+rVV10, a gap as narrow as this crystal's is often half the real one, or less."]}, "run_times": {"this_property": ["r²SCAN single point, 2 runs (10 atoms): 10 s (36 k-points) and 39 s (160 k-points) on 4 vCPUs (AMD EPYC).", "r²SCAN single point with band energies (10 atoms, 120 k-points, bands at 102 k-points): 18 s on 16 vCPUs (AMD EPYC).", "r²SCAN single point with band energies, 3 runs (10 atoms, 120 k-points): from 39 s (bands at 14 k-points) to 41 s (bands at 18 k-points) on 4 vCPUs (AMD EPYC), summing to 2.0 min.", "r²SCAN+SOC single point with band energies (10 atoms, 48 k-points, with a search for the band edges over many further k-points): 52 s on 16 vCPUs (AMD EPYC).", "Together these used 30 vCPU-minutes."]}}